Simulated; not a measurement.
{"what": "Modifying a surface, as before an etch: added F, on bare Al(100)", "coverage": "16 F atoms in the cell, which is 12.6 per nm², or 1 for each (1×1) cell of the unreconstructed face", "series": "The coverage changes, through 1, 4, 8, 12, 16, 24 and 32 in the cell.", "method": "Plane-wave PAW DFT in our DFT code, with a smooth cutoff centred on 570 eV, a Γ-centred 3×3 mesh, a dipole correction, and Gaussian smearing of 0.2 eV, extrapolated to zero. Slabs and gases were relaxed in r²SCAN+rVV10. RPBE and rev-vdW-DF2 are single points on the r²SCAN+rVV10 structures and lattice, and of those only rev-vdW-DF2 has dispersion. The cell keeps the untreated lattice, so a modified layer can be strained. Energies have no zero-point, thermal or spin–orbit terms, and none is a barrier. Each slab's energy had a search for lower electronic states, spin-polarised ones included. Each gas is the lowest of a few shapes, in each functional's own lowest spin, which needn't be the measured ground state.", "starting_surface": "Al₈₀, over 127.3 Å². The slab was cut from the bulk crystal, with 5 atomic layers. The lowest 2 are held at the bulk's places.", "search": "Basin hopping with short anneals, on the learned potentials PET-MAD-XS and PET-MAD-S (1.6), which have no spin, tried 30,862 structures, with the added atoms on the surface, in its bonds and beneath it. From the lowest, 200 more were tried on another learned potential. The lowest structures with other added elements were also tried here, first on a learned potential. The surface's own atoms could move, but none was added or lost. A structure didn't count if a molecule had come off, if two like added atoms had bonded, if one lay among the held atoms, or if it stood over 6 Å above the starting top. DFT calculated 19 of them and relaxed 4, with PET-MAD-S choosing the optimiser's steps. DFT ranked them without spin, apart from the few that had a search for lower states. The lowest in this cell needn't be the real surface's form, nor one that it can reach.", "known_errors": "This kind's check against measurements passed for structures, and missed for energies and levels. In r²SCAN+rVV10, 25 bond lengths of adatoms on metals, Si and Ge were off by a mean 1.3% (0.03 Å), and the commonest site was right in all 30 layers, though for I on Ni(100) the lowest structure was a rebuilt one, and not the measured overlayer. It overbound H, O, Cl and I on metals by a mean 12% of the bond to the free atom (0.41 eV in 14 cases, against a mark of 8%), and by 28% in the four with a halogen. On those 14, rev-vdW-DF2 erred by 12% and RPBE by 5%. They take the lowest calculated coverage, which can be below the measured one. In r²SCAN+rVV10, eight changes of a work function, ionisation energy or electron affinity were off by a mean 38% (0.51 eV, against a mark of 25%), and 11 of 12 measured signs were right. The largest error was 87% (2.6 eV), for O on diamond, where the search found a rebuilt layer that the real surface needn't have. Against nine measured enthalpies of reactions among main-group gases, the bare electronic energies were off by a mean 2% (0.16 eV) in r²SCAN+rVV10, 8% in RPBE, 5% in rev-vdW-DF2 and 2% in HSE06. Against four of tungsten's fluorides, which also lack spin–orbit coupling, r²SCAN+rVV10 overbound by a mean 7% (0.9 eV). Removal energies haven't been checked against measurements, and aren't etch rates. They can jump by several eV between coverages, with how well the hole heals. Of about 1,600 whose remaining atoms another calculation also reached, a fifth were over 10% lower with the rest in its lowest known form. RPBE's removal energies can be far below the others'. In one test each on Si, TiN and HfO₂, relaxing the slabs in RPBE at its own volume raised them by 1, 5 and 19% (up to 0.65 eV), which closed under a fifth of that difference. A second search, twice as hard and from another seed, ended over 0.05 eV a cell above or below the first in 3 of 78 plain overlayers, and in 33 of 76 rebuilt layers. Those 33 differed by a median 3% of the mean reaction energy (0.04 eV), and four by over 10%. On the same structures and one k-point, VASP differed from our DFT code by a mean 0.7% in both 173 reaction energies (0.01 eV) and 100 removal energies (0.03 eV). Lower structures can still have been missed. A rebuilt layer's shift of levels depends on the structure that its search ended in, which all the methods share. In 76 such layers a second search moved it by a mean 22% (0.24 eV) in r²SCAN+rVV10, and by up to 2 eV, with a change of sign. It moved 78 plain overlayers' shifts by a mean 4%, and seven of those by 0.05 to 0.5 eV.", "lowest_structure_in_r²SCAN+rVV10": "Back bonds broken in the cell: 32. Added atoms that lie beneath a neighbour: 4. Atoms other than H, N, O, S and halogens that lie over 1.2 Å from the starting places that they best match: 8 Al (up to 1.6 Å; 4 lifted by over 1.5 Å, and at most 1.6). With so many moved, another matching of the atoms could give far fewer broken and new bonds. New bonds among the surface's own atoms: 8 Al–Al.", "reaction_energies_eV (negative is downhill)": [{"reaction": "1/2 F₂(g) → F(surface)", "mean_from_the_starting_surface": {"r²SCAN+rVV10": -4.89, "RPBE": -4.22, "rev-vdW-DF2": -4.62}, "methods_on_its_sign": "they agree", "mean_from_12_to_16_in_the_cell": {"r²SCAN+rVV10": -5.21, "RPBE": -4.24, "rev-vdW-DF2": -4.88}}, {"reaction": "F(g) → F(surface)", "mean_from_the_starting_surface": {"r²SCAN+rVV10": -5.75, "RPBE": -5.2, "rev-vdW-DF2": -5.8}, "methods_on_its_sign": "they agree"}, {"reaction": "HF(g) → F(surface) + 1/2 H₂(g)", "mean_from_the_starting_surface": {"r²SCAN+rVV10": -2.07, "RPBE": -1.52, "rev-vdW-DF2": -1.91}, "methods_on_its_sign": "they agree"}], "taking_off_an_atom": {"about": "The energy to take one atom of the surface into the gas, alone or with ligands from within 5 Å. PET-MAD-S ranked up to 12 unlike atoms that have enough within that reach, mostly with only their own and the nearest others, and DFT relaxed what the easiest of those left behind. That had no further search, so each value is an upper bound on its reaction's energy in this cell. A lone atom was taken from a modified site. Bonds and moves are net changes, since a like atom can drop into the hole. Only these products were tried.", "from_this_surface": [{"leaves_as": "Al(g)", "its_unpaired_electrons_in_r²SCAN+rVV10": 1, "energy_eV": {"r²SCAN+rVV10": 4.29, "RPBE": 3.53, "rev-vdW-DF2": 3.8}, "methods_on_the_sign": "they agree", "bonds_cut": {"Al–Al": 8, "Al–F": 1}, "atoms_tried": 2, "largest_move_of_the_rest_Å": 0.24}, {"leaves_as": "AlF(g)", "its_unpaired_electrons_in_r²SCAN+rVV10": 0, "energy_eV": {"r²SCAN+rVV10": 3.46, "RPBE": 2.0, "rev-vdW-DF2": 2.66}, "methods_on_the_sign": "they agree", "bonds_cut": {"Al–Al": 8, "Al–F": 1}, "its_ligands": "It had 1 of its 1 ligand already.", "atoms_tried": 3, "largest_move_of_the_rest_Å": 0.43}, {"leaves_as": "AlF₃(g)", "its_unpaired_electrons_in_r²SCAN+rVV10": 0, "energy_eV": {"r²SCAN+rVV10": 4.17, "RPBE": 2.03, "rev-vdW-DF2": 3.48}, "methods_on_the_sign": "they agree", "bonds_cut": {"Al–F": 6, "Al–Al": 2}, "net_bonds_gained_by_the_rest": {"Al–F": 1}, "its_ligands": "It had 3 of its 3 ligands already.", "atoms_tried": 3, "largest_move_of_the_rest_Å": 0.74}], "from_the_starting_surface": [{"leaves_as": "Al(g)", "its_unpaired_electrons_in_r²SCAN+rVV10": 1, "energy_eV": {"r²SCAN+rVV10": 4.15, "RPBE": 3.53, "rev-vdW-DF2": 3.69}, "methods_on_the_sign": "they agree", "bonds_cut": {"Al–Al": 8}, "atoms_tried": 1, "largest_move_of_the_rest_Å": 0.09}]}, "the_modified_layer": {"about": "All in r²SCAN+rVV10, as means over each group. For the surface's own atoms, two numbers are the values before and after the modification. Bonds are judged by distance. A back bond joins two of the starting surface's atoms, other than H and terminal groups, and counts as broken once it's 25% longer or another atom has gone into it. ICOHP (more negative for a stronger covalent bond, and not a bond energy) and the bond order ICOBI come from our DFT code's own, still provisional projection, and compare only between bonds of the same elements. Bader's charges are left out where their basins are in doubt. Löwdin's depend on the projection, and show only trends.", "added_atoms": [{"atoms": "12 F, bonded to 2 Al", "height_over_those_Å": 0.8, "Bader_charge_e": -0.92, "Löwdin_charge_e": -0.47, "F–Al": {"length_Å": 1.851, "range_Å": [1.82, 1.91], "ICOHP_eV": -4.84, "ICOBI": 0.36}}, {"atoms": "4 F, bonded to 2 Al, with at least one of those over 0.6 Å above it", "height_over_those_Å": -1.17, "Bader_charge_e": -0.94, "Löwdin_charge_e": -0.47, "F–Al": {"length_Å": 1.829, "ICOHP_eV": -4.8, "ICOBI": 0.34}}], "lowest_and_highest_added_atom_over_the_starting_top_Å": [0.46, 2.78], "mean_distance_to_the_nearest_like_added_atom_Å": {"F": 2.41}, "the_surface's_atoms": [{"atoms": "8 Al, bonded to 1 F of the added atoms", "rise_Å": 0.05, "Bader_charge_e": [0.0, 0.45], "change_of_Löwdin_charge_e": 0.29, "back_bonds_an_atom": {"before": 8.0, "kept": 7.0, "broken": 1.0, "new": {"Al": 1.0}}, "kept_back_bonds": {"to": "Al", "length_Å": [2.842, 2.888], "ICOHP_eV": [-1.99, -1.88], "ICOBI": [0.31, 0.286]}}, {"atoms": "4 lifted Al, bonded to 6 F of the added atoms", "rise_Å": 1.63, "Bader_charge_e": [0.0, 2.65], "change_of_Löwdin_charge_e": 1.5, "back_bonds_an_atom": {"before": 8.0, "kept": 2.0, "broken": 6.0}, "kept_back_bonds": {"to": "Al", "length_Å": [2.82, 2.82], "ICOHP_eV": [-2.58, -0.73], "ICOBI": [0.39, 0.024]}}], "broken_back_bonds_in_the_cell": 32}, "levels_eV": {"work_function_before_and_after": {"r²SCAN+rVV10": [4.42, 4.11], "RPBE": [4.24, 3.98], "rev-vdW-DF2": [4.44, 4.24]}, "its_change": {"r²SCAN+rVV10": -0.31, "RPBE": -0.26, "rev-vdW-DF2": -0.2}}, "other_structures": {"others_that_r²SCAN+rVV10_relaxed_to_within_0.01_to_0.2_eV_a_cell": 1, "some_with_other_sites_or_bonds (which needn't be the next lowest)": [{"r²SCAN+rVV10_energy_above_this_one_eV_a_cell": 3.52, "added_atoms": "16 F bonded to 2 Al. Broken bonds of the surface's own: 0."}]}, "structure": {"about": "Relaxed in r²SCAN+rVV10, in Cartesian Å, and without its 48 deepest atoms.", "cell": [[11.281, 0.0, 0.0], [0.0, 11.281, 0.0], [0.0, 0.0, 27.0]], "added": ["F 9.87 2.82 12.84", "F 9.87 5.64 12.84", "F 9.87 8.46 12.84", "F 9.87 11.28 12.84", "F 8.06 4.23 11.52", "F 8.06 7.05 11.52", "F 8.06 1.41 11.52", "F 8.06 9.87 11.52", "F 0.40 7.05 11.52", "F 0.40 9.87 11.52", "F 0.40 1.41 11.52", "F 0.40 4.23 11.52", "F 9.87 5.64 10.51", "F 9.87 8.46 10.51", "F 9.87 11.28 10.51", "F 9.87 2.82 10.51"], "others": ["Al 9.87 4.23 11.68", "Al 9.87 7.05 11.68", "Al 9.87 9.87 11.68", "Al 9.87 1.41 11.68", "Al 4.23 5.63 10.35", "Al 4.23 8.45 10.35", "Al 4.23 11.27 10.35", "Al 4.23 2.81 10.35", "Al 6.77 4.23 10.11", "Al 6.77 7.05 10.11", "Al 6.77 1.41 10.11", "Al 6.77 9.87 10.11", "Al 1.69 9.87 10.11", "Al 1.69 7.05 10.11", "Al 1.69 1.41 10.11", "Al 1.69 4.23 10.11", "Al 0.07 5.64 8.03", "Al 0.07 2.82 8.03", "Al 8.39 0.00 8.03", "Al 0.07 8.46 8.03", "Al 8.39 8.46 8.03", "Al 8.39 2.82 8.03", "Al 8.39 5.64 8.03", "Al 0.07 0.00 8.03", "Al 5.60 5.64 7.94", "Al 5.60 2.82 7.93", "Al 2.87 11.28 7.93", "Al 5.60 8.46 7.93", "Al 5.60 11.28 7.93", "Al 2.87 8.46 7.93", "Al 2.87 2.82 7.93", "Al 2.87 5.64 7.93"]}, "run_times": ["r²SCAN+rVV10 relaxation of the starting surface in our DFT code, with other functionals' single points (80 atoms): 483 s on 16 vCPUs (AMD EPYC).", "r²SCAN+rVV10 relaxations of a gas in our DFT code, with other functionals' single points, 7 runs (1 to 4 atoms): 29 to 1,851 s each on 8 vCPUs (AMD EPYC, Intel Xeon).", "relaxations with the treatment undone, on the learned potential PET-MAD-S (1.6): 51 s on 32 vCPUs (AMD EPYC 9755).", "r²SCAN+rVV10 relaxations of the surfaces that products leave behind, in our DFT code, with other functionals' single points, 2 runs (79 to 92 atoms): 446 to 2,855 s each on 32 vCPUs (AMD EPYC 9755, Intel Xeon).", "basin hopping on the learned potentials PET-MAD-XS and PET-MAD-S (1.6), 2 runs (96 atoms): 2,430 to 2,577 s each on 16 vCPUs (AMD EPYC).", "random changes to structures, with no calculation: 8 s on 4 vCPUs (AMD EPYC).", "relaxations with a learned potential, and not DFT, 5 runs (96 atoms): 2 to 22 s each on one shared H100.", "r²SCAN+rVV10 relaxations of a coverage's candidates in our DFT code, with other functionals' single points (96 atoms): 1,947 s on 32 vCPUs (AMD EPYC 9755)."]}